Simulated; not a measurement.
{"formula": "Al10Si2O19", "space_group": "Pm", "property": "large polarons", "method": {"name": "r²SCAN, by Fröhlich's model and Feynman's solution of it, from the band masses, the Born charges and the vibrations at Γ", "program": "dft", "known_error": "In our tests on six simple semiconductors and halides, the electrons' coupling lay within 20% of the value that follows from measurements in five (listed by Devreese, arXiv:cond-mat/0004497) and was half of it in CuCl (whose measured phonon we took from memory), and holes, edges of d or f bands and compounds of Pb, Bi or Po weren't tested."}, "notes": ["Masses are in electron masses, at the polar phonons' energy from each band edge, and α is the Fröhlich coupling. The model leaves out short-range forces, which can trap a carrier whatever its α.", "Here k is in the reciprocal vectors of the cell that is given.", "The remaining notes are on the crystal's structure and ground state.", "The gap in r²SCAN is typically 20 to 30% too narrow, by our tests."], "caution": "The crystal's structure or ground state is in some doubt; see the notes after the results.", "values": {"electron_frohlich_coupling": 2.22, "electron_polaron_binding_meV": 209, "electron_polaron_mass_m_e": 1.1, "hole_frohlich_coupling": 16.1, "hole_polaron_binding_meV": null, "hole_polaron_mass_m_e": null, "mean_longitudinal_polar_phonon_meV": 92}, "structure": {"cell": {"a": 7.446, "b": 2.896, "c": 16.071, "beta": 90.77}, "sites": [["Al", "1a", 0, 0, 0], ["Al", "1a", 0.0021, 0, 0.4744], ["Al", "1a", 0.0975, 0, 0.2963], ["Al", "1a", 0.1961, 0, 0.7312], ["Al", "1a", 0.5888, 0, 0.0204], ["Al", "1a", 0.6997, 0, 0.3159], ["Al", "1b", 0.3169, 0.5, 0.8974], ["Al", "1b", 0.3697, 0.5, 0.4115], ["Al", "1b", 0.8456, 0.5, 0.1585], ["Al", "1b", 0.8623, 0.5, 0.6374], ["Si", "1a", 0.4932, 0, 0.5828], ["Si", "1a", 0.693, 0, 0.8464], ["O", "1a", 0.1811, 0, 0.9324], ["O", "1a", 0.2323, 0, 0.4566], ["O", "1a", 0.347, 0, 0.6514], ["O", "1a", 0.4783, 0, 0.858], ["O", "1a", 0.5186, 0, 0.3842], ["O", "1a", 0.6947, 0, 0.6243], ["O", "1a", 0.7127, 0, 0.1102], ["O", "1a", 0.78, 0, 0.9413], ["O", "1a", 0.9135, 0, 0.3719], ["O", "1a", 0.986, 0, 0.6801], ["O", "1a", 0.9796, 0, 0.2033], ["O", "1b", 0.213, 0.5, 0.7909], ["O", "1b", 0.2241, 0.5, 0.3146], ["O", "1b", 0.469, 0.5, 0.9965], ["O", "1b", 0.4888, 0.5, 0.5296], ["O", "1b", 0.6991, 0.5, 0.2562], ["O", "1b", 0.7496, 0.5, 0.8023], ["O", "1b", 0.9376, 0.5, 0.5295], ["O", "1b", 0.9916, 0.5, 0.0575]], "relaxed_in": "r²SCAN", "starting_structure": "a calculated one from the Materials Project"}, "ground_state": {"method": "r²SCAN", "program": "dft", "energy_above_hull_meV_per_atom": 75, "magnetic_order": "none"}, "notes_on_the_results": {"notes": ["ε∞ is 2.64 and ε₀ is 6.22, and 1/ε∞ − 1/ε₀, as a mean over directions, is 0.219. The longitudinal polar modes that screen most lie between 53 and 129 meV.", "Electrons, at Γ: the conductivity mass is 0.68, and α uses ⟨√m⟩² = 0.65. Summed over the polar modes, α is 2.22, and with a mean phonon of 91 meV the length √(ħ/2mω) is 8.0 Å. The polaron is bound by 209 meV, and its mass is 1.1. By direction and band, the masses run from about 0.41 to 1.7 or more, so one mass stands for them only roughly.", "Holes, at a point near k = (0, 0.11, 0): the conductivity mass is 37, and α uses ⟨√m⟩² = 34. Summed over the polar modes, α is 16.10, and with a mean phonon of 91 meV the length √(ħ/2mω) is 1.1 Å. The polaron is bound by 2770 meV, and its mass is 74000. With the band's anisotropy, the coupling adds to the polaron's mass, to first order, as α = 23.99 would in a round band. By direction and band, the masses run from about 8.8 to 140 or more, so one mass stands for them only roughly. The polaron's binding and mass count as no value, since so strongly coupled a carrier may well trap itself and hop, which a large polaron's model doesn't describe. Many carriers would lie further from the edge than the band was followed, so the conductivity mass and the polaron's mass are rough.", "Each band within 0.12 eV of an edge is calculated out to 0.4 Å⁻¹ from it, and interpolated smoothly between the calculated directions. The conductivity mass is from the carriers' mean squared speed in those bands, by Boltzmann's weights. Their kT is set to two fifths of the phonons' energy, so that a parabolic band's current would be carried at that energy.", "For the coupling and the range of masses, a band is taken as a parabola in each direction, which understates α and the polaron's mass where it flattens further out. Where it doesn't reach the phonons' energy, the parabola is fitted where it comes nearest to that, and is rough. In the coupling, a split-off band counts by its Boltzmann factor at 300 K, or is left out if it's over 0.04 eV away and flat in some direction. A polaron's mass is the conductivity mass times the factor that Feynman's whole solution gives for the ellipsoid that best fits its band.", "The remaining notes are on the crystal's structure and ground state.", "Learned potentials relaxed some other structures of this formula and put them higher, and DFT didn't calculate them, so one may still be lower."]}, "run_times": {"this_property": ["r²SCAN DFPT Γ-point phonons, permittivity and Born charges with their ground state (31 atoms, 30 k-points, further k-points of its own for the field's response): 85 s on 16 vCPUs (AMD EPYC).", "r²SCAN single point with band energies, 2 runs (31 atoms, 30 k-points): 36 s (bands at 105 k-points) and 50 s (bands at 197 k-points) on 16 vCPUs (AMD EPYC).", "r²SCAN single point with band energies (31 atoms, 30 k-points, bands at 1 k-point): 22 s on 4 vCPUs (AMD EPYC).", "Together these used 47 vCPU-minutes."]}}